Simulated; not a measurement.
{"formula": "CuAgZn4", "space_group": "P4/mmm", "property": "plasma frequency and Fermi velocity", "method": {"name": "r²SCAN", "program": "The DFT code and BoltzTraP2 26.3.1", "known_error": "In our tests on 28 metals, its plasma frequencies missed the measured ones by 13% in the median and were mostly too high, most of all in the magnets Fe and FeSn, at 1.7 and 2.6 times the measured."}, "notes": ["BoltzTraP2 interpolated the bands from 576 irreducible k-points. The sums over the Fermi surface are at 300 K, without spin–orbit coupling. The plasma frequency is Drude's, unscreened. All electrons are taken to have one mean free path λ, which isn't calculated. Correlations that make electrons heavier are left out."], "caution": "The crystal's structure or ground state is in some doubt; see the notes after the results.", "values": {"plasma_frequency_eV": 8.53, "rms_fermi_velocity_1e5_m_per_s": 14.1, "resistivity_times_mean_free_path_1e-16_ohm_m2": 9.8, "lowest_plasma_frequency_eV": 8.2, "highest_plasma_frequency_eV": 8.7, "resistivity_times_mean_free_path_along_best_axis_1e-16_ohm_m2": 9.37, "resistivity_times_mean_free_path_along_worst_axis_1e-16_ohm_m2": 10.8}, "structure": {"cell": {"a": 2.976, "c": 9.463}, "sites": [["Cu", "1a", 0, 0, 0], ["Ag", "1d", 0.5, 0.5, 0.5], ["Zn", "2g", 0, 0, 0.3142], ["Zn", "2h", 0.5, 0.5, 0.1486]], "relaxed_in": "r²SCAN", "starting_structure": "a calculated one from the Alexandria database"}, "ground_state": {"method": "r²SCAN", "program": "dft", "energy_above_hull_meV_per_atom": 37, "magnetic_order": "none"}, "notes_on_the_results": {"notes": ["The plasma frequency is 8.70 eV in the ab plane and 8.20 along c, with a root mean square of 8.53. On their own k-mesh, these sums have 0.19 states per eV and atom at the Fermi level.", "The resistivity times λ is 9.37 × 10⁻¹⁶ Ω m² in the ab plane and 10.8 along c, with a harmonic mean of 9.80.", "The remaining notes are on the crystal's structure and ground state.", "The crystal's relaxation moved far from the starting structure."]}, "run_times": {"this_property": ["r²SCAN single point with band energies, 4 runs (6 atoms, 588 k-points): from 8 s (bands at 98 k-points) to 19 s (bands at 320 k-points) on 4 vCPUs (AMD EPYC), summing to 50 s.", "r²SCAN single point with band energies (6 atoms, 588 k-points, bands at 576 k-points): 9 s on 16 vCPUs (AMD EPYC).", "BoltzTraP2, band interpolation and Boltzmann transport, 3 runs (6 atoms, 4 bands): from 7 s (98 irreducible k-points) to 10 s (576 irreducible k-points) on 4 vCPUs (AMD EPYC), summing to 25 s.", "Together these used 7.4 vCPU-minutes."]}}